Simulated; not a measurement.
{"formula": "Sc8PdGa2", "space_group": "C2/m", "property": "Bader charges", "method": {"name": "r²SCAN, with Bader's analysis of the density", "program": "our DFT code", "known_error": "In our tests on over 100 crystals, our DFT code's and VASP's mean charges of an element differed by 0.01 e in the median, and by about 0.3 e at most, in perchlorates, where our DFT code's match a calculation with all the electrons."}, "notes": ["Sites are numbered by element in the order of the structure's list, and are given only where an element's atoms differ by 0.05 e or more.", "A Bader charge is not an oxidation state: in a salt it's usually smaller, and in an alloy it also counts how the atoms share the space.", "Our own script averages the atoms' charges, and gives any maximum of the density on a bond between two like atoms of a non-metal or metalloid to those atoms.", "Electrons between the atoms, as in an electride, count as an atom's unless the density has a maximum there."], "caution": "The crystal's structure or ground state is in some doubt; see the notes after the results.", "structure": {"cell": {"a": 17.237, "b": 4.586, "c": 6.158, "beta": 102.88}, "sites": [["Sc", "4i", 0.0914, 0, 0.4722], ["Sc", "4i", 0.1558, 0, 0.9913], ["Sc", "4i", 0.2879, 0, 0.6763], ["Sc", "4i", 0.4778, 0, 0.2263], ["Pd", "2a", 0, 0, 0], ["Ga", "4i", 0.3161, 0, 0.2459]], "relaxed_in": "r²SCAN", "starting_structure": "a calculated one from the Alexandria database"}, "values": {"mean_charges_e": {"Sc": 1.04, "Pd": -3.0, "Ga": -2.67}, "charges_of_unlike_sites_e": {"Sc1": 1.04, "Sc2": 1.14, "Sc3": 1.12, "Sc4": 0.87}, "mean_basin_volumes_Å3": {"Sc": 16.1, "Pd": 37.7, "Ga": 35.3}}, "ground_state": {"method": "r²SCAN", "program": "our DFT code", "energy_above_hull_meV_per_atom": 79, "magnetic_order": "none"}, "notes_on_the_results": {"notes": ["The remaining notes are on the crystal's structure and ground state.", "No moments are counted, by the atomic spheres and the net moment, but the run that gives the ground state's energy is spin-polarised, which the real crystal may not be. Its spin density's absolute value adds up to 0.06 μB per atom. Other results here may be for a state without spin."]}, "run_times": {"this_property": ["Our DFT code, r²SCAN single point with Bader charges (11 atoms, 405 k-points, spin-polarised): 98 s on 16 vCPUs (Intel Xeon)."]}}